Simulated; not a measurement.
{"formula": "Si3N4", "space_group": "P6_3/m", "property": "orbital make-up of the electronic states", "method": {"name": "r²SCAN, with Löwdin's projections of the states", "program": "our DFT code", "known_error": "In our tests on 61 crystals, our DFT code and VASP agreed within 0.05 eV on a centre and 1 point on a share nine times in ten, but another choice of orbitals often changes a share by 10 to 60% of itself, and typically moves a centre by 0.1 eV, or by 0.3 for an early metal's d and 0.7 for a metal's p."}, "notes": ["Our DFT code projects the states on free atoms' orbitals, made orthogonal by Löwdin's method, and our own script averages over energy, so counts and shares are approximate.", "A shell's centre is the mean energy of the middle 80% of its filled states, over all its element's atoms, and its marks are the means around their 10% and 90% points. Its count includes its share of the bonds, so a formally empty shell has one too.", "What a shell has below the lowest energy that is counted, as in the 2s bands of N, O and F, is left out, so its count can be short.", "Energies are from the valence-band top, and states are counted down to −12 eV. A shell may have gaps between its marks, so its centre is a mean and needn't be a level. Weight in a distant band can pull a mark far out, and the centre too.", "The shares of the highest filled and the lowest empty state are means over any states that are degenerate with them. Those within 0.3 eV can differ, since a flatter band nearby can outweigh that state.", "The remaining notes are on the crystal's structure and ground state.", "The gap in r²SCAN is typically 20 to 30% too narrow, by our tests."], "caution": "Some of these results are doubtful; see the notes after them.", "structure": {"cell": {"a": 7.606, "c": 2.906}, "sites": [["Si", "6h", 0.1754, 0.406, 0.25], ["N", "2c", "1/3", "2/3", 0.25], ["N", "6h", 0.3303, 0.2991, 0.25]], "relaxed_in": "r²SCAN", "starting_structure": "a measured one from the Crystallography Open Database"}, "values": {"filled_shells": {"Si 3p": {"electrons_per_atom": 1.1, "centre_eV": -5.44, "lower_mark_eV": -8.1, "upper_mark_eV": -2.8}, "N 2p": {"electrons_per_atom": 4.6, "centre_eV": -4.13, "lower_mark_eV": -8.2, "upper_mark_eV": -1.1}}, "shares_within_0.3_eV_of_the_valence_band_top_percent": {"N 2p": 95, "Si 3p": 2, "the rest": 3}, "shares_within_0.3_eV_of_the_conduction_band_bottom_percent": {"Si 3p": 46, "N 2p": 3, "the rest": 51}, "shares_of_the_highest_filled_state_percent": {"N 2p": 97, "Si 3p": 1, "the rest": 2}, "shares_of_the_lowest_empty_state_percent": {"Si 3p": 45, "N 2p": 2, "the rest": 53}}, "ground_state": {"method": "r²SCAN", "program": "our DFT code", "energy_above_hull_meV_per_atom": 0, "magnetic_order": "none"}, "notes_on_the_results": {"notes": ["The rest of the states lies in shells that aren't named, such as most elements' outer s, or in no orbital, as between the atoms. At the conduction-band bottom it is so large that the named shells are a poor description."]}, "run_times": {"this_property": ["Our DFT code, r²SCAN single point with density of states (14 atoms, 144 k-points, 1,539-point k-mesh for the density of states): 7 s on 16 vCPUs (AMD EPYC)."]}}